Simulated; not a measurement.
{"reaction": "[Ni(H₂O)₆]²⁺ + C₁₀H₁₂N₂O₈⁴⁻ ⇌ [Ni(C₁₀H₁₂N₂O₈)(H₂O)]²⁻ + 5 H₂O", "what": "Binding of C₁₀H₁₂N₂O₈⁴⁻, to give Ni(II) with 1 × ethylenediaminetetraacetate, at a net charge of −2", "ligand": {"name": "ethylenediaminetetraacetate", "as_a_neutral_molecule": "C₁₀H₁₆N₂O₈", "SMILES_without_its_movable_protons,_and_with_its_donors_numbered": "[O-:3]C(=[O:7])C[N:1](CC([O-:4])=[O:8])CC[N:2](CC([O-:5])=[O:9])CC([O-:6])=[O:10]"}, "about": "An equilibrium in water at 25 °C and infinite dilution, of the sort that decides what wet etches, cleans and polishes dissolve and keep in solution. A complex here has one central atom, and is given in its lowest form found, with whatever number of bound waters that has. Ions and ligands are crossed to fill series, so many of these species would really precipitate, polymerise or react further, or form too slowly to be seen, and none of that is considered.", "series": ["Binding of C₁₀H₁₂N₂O₈⁴⁻, to give M(II) with 1 × ethylenediaminetetraacetate, at a net charge of −2", "Binding of L, with a charge of −4, to give Ni(II) with 1 × L, at a net charge of −2", "Binding of C₁₀H₁₂N₂O₈⁴⁻, to give Ni(II) with n × ethylenediaminetetraacetate, at a net charge of +2 − 4n"], "method": {"solvent": "There are two models of the water, both inside a continuum. The fuller one gives each solute 12 explicit outer waters, beyond any that are bound to its centre. The other has no outer waters. The continuum has no hydrogen bonds, and hydrates small or highly charged ions too weakly, so without outer waters a reaction that neutralises charge is often too favourable by many powers of ten.", "structures": "The learned potential OrbMol-v2, with a cheap continuum and corrections from DFT, searched the number of bound waters, the donors, the protons' places, the shape and the conformation. The lowest forms were then relaxed in B3LYP-D4 by PySCF, in C-PCM water with SMD's radii, with def2-SVP on H to F, def2-TZVP on heavier atoms (less the main groups' f functions), and diffuse functions on N, chalcogens and halogens. They were ranked by their free energy in ωB97M-V, the main method, less 8 kJ/mol for each bound water, which is our estimate of its gain from outer waters. The lowest was given outer waters, as were any close second and any likely form with one or two more bound waters, which may last only among outer ones. The lowest of those was then taken, by that method and the potential's vibrations, or by DFT's own where those were in doubt. It's used in every method. The model with no outer waters uses the form from which that cluster was begun, which needn't be its own lowest. Except under its clusters, a species is described below as it is with no outer waters.", "outer_waters": "The learned potential searched about 250 arrangements of the outer waters on that form, and B3LYP-D4 relaxed the whole of the likeliest cluster in which the solute keeps its protons and ligands. Its vibrations are from one-sided differences of DFT's forces, less the potential's estimate of their anharmonic error. A solute X has the chemical potential of X(H₂O)₁₂, less that of (H₂O)₁₂ at a twelfth of the liquid's concentration. One minimum so stands for the liquid's many arrangements. Bound waters may come off as it relaxes, which leaves more than 12 outer ones, and those further ones are subtracted at water's own chemical potential. The solute's conformation isn't searched again among the waters, so it may keep an inner hydrogen bond that they would really open. A free ligand, or an ion with only water's ligands, usually has the mean of two or three independent searches. Any CCSD(T) value with outer waters is ωB97M-V's, plus what CCSD(T) changes in the reaction without them, in which each proton is for this counted as H₃O⁺ less H₂O. There is none if a species has another form among the waters.", "free_energies": "All methods share the terms for nuclear motion: a rigid rotor with B3LYP-D4's unscaled harmonic vibrations, from differences of its forces, with Grimme's free-rotor entropy for modes under about 100 cm⁻¹. Small imaginary wavenumbers, which waters' nearly free turns often give, count as real. The terms include the spin's multiplicity and the symmetry number, which for a complex and its clusters is that of its donors on the nearest ideal polyhedron, halved if it's chiral and its ligand isn't. A linear complex has the whole molecule's, if that is larger. Other forms, conformers and orbital degeneracy aren't counted. Solutes are at 1 mol/L, and water is the pure liquid.", "stand_ins": "So it searched again, with a closed-shell element standing in for the centre, for the forms and outer waters of [Ni(C₁₀H₁₂N₂O₈)(H₂O)]²⁻. DFT relaxed both results with the real element, and the second was taken if it was clearly lower or a new form.", "energies": "Final energies are single points by PySCF, in the def2-TZVPD basis with density fitting, in SMD's continuum of water at 25 °C, with SMD18's radii for Br and I and at least 2 Å for each metal. Elements past Kr have def2's scalar-relativistic core potentials, and there is no other relativity, no spin–orbit coupling and no counterpoise correction. The second continuum is C-PCM, with 1.2 times the van der Waals radii (1.32 Å for H, and at least 2.4 Å for metals) and no surface tensions. The values in a vacuum are on the same structures. There most ions with two or more negative charges don't bind their last electrons, which only the basis holds in. Open shells are unrestricted. Several fillings of the centre's open shell were tried where its levels lie close. ", "water": "With outer waters, a water molecule's chemical potential is the step from (H₂O)₁₂ to (H₂O)₁₃, by the means of about 16 searches of each. Without them, it's that of one molecule in the continuum, at 55.34 mol/L.", "properties": "Charges, spins and Wiberg's bond orders are of ωB97M-V's orbitals in SMD, in intrinsic atomic orbitals that are built on the free atoms' Hartree–Fock orbitals. The frontier levels are that calculation's too, where the lowest empty one is often a diffuse state, and the dipole is about the centre of mass.", "tests": "Of 464 species that were searched again with twice the starts, 13 came out over 14 kJ/mol lower with outer waters, which is 2.5 powers of ten in a constant, and 13 as much higher. The largest fall was 25 kJ/mol. Of 925 searches of outer waters on ions that had several, 1 ended over 25 kJ/mol above their middle one, or the lower of two. Such a stray is left out, but wouldn't be noticed in a complex with a ligand, which nearly always has only one. In 189 reactions with no outer waters, ωB97M-V/def2-QZVPPD was 2.9 kJ/mol from the main method on average (4.2% of their free energies' mean size). In 189 reactions with no outer waters, ωB97M-V by Psi4 was 0.9 kJ/mol from the main method on average (1.3% of their free energies' mean size).", "runs": "The runs below include those on rival forms, whose warnings needn't apply to the forms that are used."}, "results": [{"model": "with 12 outer waters", "equation": "[Ni(H₂O)₆]²⁺ + C₁₀H₁₂N₂O₈⁴⁻ ⇌ [Ni(C₁₀H₁₂N₂O₈)(H₂O)]²⁻ + 5 H₂O", "known_error": "Against 553 binding constants that were measured, or follow from measured constants, ωB97M-V's values with 12 outer waters were 2.5 powers of ten off on average (50% of their mean size), with a mean error of +1.8. The other methods' average misses were: PBE0-D3(BJ) 3.3, r²SCAN-D4 2.9, CCSD(T) 2.5 (on 131). Between like-charged cases that differ only in the ion or the ligand, the 2741 changes were off by 67% of their measured mean size, and 92% of the 1754 of a power of ten or more had the right sign. Within one oxidation state, the 2708 changes were off by 67% of their measured mean size, and 92% of the 1736 of a power of ten or more had the right sign. The check of ωB97M-V, whose marks were 2 powers of ten, 50% and 85%, was missed. For the 80 with a ligand that we class, like this one, as binding by three or more donors, the mean error was +6.2, with a standard deviation of 4.0. For the 20 with this case's charges, the mean error was +9.3, with a standard deviation of 4.6. For the 43 with this ion, the mean error was +3.4, with a standard deviation of 2.5. For the 21 with this ligand, the mean error was +11.7, with a standard deviation of 2.4.", "scatter": "Independent searches of one solute's outer waters scatter by about 6 kJ/mol, which here is a standard deviation of about 1.3 in the value.", "log₁₀ K of binding": {"ωB97M-V": 32.8, "PBE0-D3(BJ)": 36.9, "r²SCAN-D4": 37.1}, "agreement": "The 3 methods agree in sign, and span 4.3, or 13% of ωB97M-V's value. They share the structures and the model of the water, whose errors aren't in that spread."}, {"model": "with no outer waters", "equation": "[Ni(H₂O)₆]²⁺ + C₁₀H₁₂N₂O₈⁴⁻ ⇌ [Ni(C₁₀H₁₂N₂O₈)(H₂O)]²⁻ + 5 H₂O", "known_error": "Against 553 binding constants that were measured, or follow from measured constants, ωB97M-V's values with no outer waters were 9.3 powers of ten off on average (185% of their mean size), with a mean error of +9.3. The other methods' average misses were: PBE0-D3(BJ) 10.0, r²SCAN-D4 10.1, LC-ωPBE-D3(BJ) 10.4, CCSD(T) 9.1 (on 188). Between like-charged cases that differ only in the ion or the ligand, the 2741 changes were off by 121% of their measured mean size, and 93% of the 1754 of a power of ten or more had the right sign. Within one oxidation state, the 2708 changes were off by 120% of their measured mean size, and 93% of the 1736 of a power of ten or more had the right sign. The check of ωB97M-V, whose marks were 2 powers of ten, 50% and 85%, was missed. For the 80 with a ligand that we class, like this one, as binding by three or more donors, the mean error was +16.8, with a standard deviation of 9.9. For the 20 with this case's charges, the mean error was +22.1, with a standard deviation of 4.2. For the 43 with this ion, the mean error was +9.3, with a standard deviation of 5.4. For the 21 with this ligand, the mean error was +27.0, with a standard deviation of 9.8.", "log₁₀ K of binding": {"ωB97M-V": 45.2, "PBE0-D3(BJ)": 46.2, "r²SCAN-D4": 46.7, "LC-ωPBE-D3(BJ)": 49.3}, "agreement": "The 4 methods agree in sign, and span 4.1, or 9% of ωB97M-V's value. They share the structures and the model of the water, whose errors aren't in that spread.", "in_another_continuum": {"ωB97M-V in C-PCM": 57.7}}], "free_energy's_parts_kJ_per_mol": {"ωB97M-V energy in a vacuum": -2564.5, "ωB97M-V SMD solvation": 2383.1, "B3LYP-D4 nuclear motion, with spin and symmetry": -76.6, "total with no outer waters": -258.0, "ωB97M-V change to the model with outer waters": 70.6, "total with 12 outer waters": -187.4}, "species": [{"species": "[Ni(H₂O)₆]²⁺", "spin": "triplet", "spins_tried": ["triplet"], "ωB97M-V_⟨S²⟩": 2.003, "coordination_number": 6, "shape": "octahedral", "bonds_to_the_centre": [{"donor": "H₂O", "B3LYP-D4_lengths_Å": [2.083, 2.084, 2.085, 2.086, 2.086, 2.088], "ωB97M-V_bond_orders": [0.17, 0.17, 0.17, 0.17, 0.17, 0.16]}], "ωB97M-V_charges_e": {"Ni": 1.42, "H₂O, on average": 0.1}, "ωB97M-V_spin_on_the_centre": 1.78, "most_positive_proton": {"on": "O", "ωB97M-V_charge_e": 0.436, "B3LYP-D4_bond_length_Å": 0.972}, "ωB97M-V_levels_eV": {"highest filled": -11.33, "lowest empty": 0.349}, "ωB97M-V_dipole_D": 3.65, "ωB97M-V_SMD_solvation_energy_kJ_per_mol": -916.6, "B3LYP-D4_zero_point_energy_kJ_per_mol": 390.5, "B3LYP-D4_symmetric_stretch_of_the_bonds_to_the_centre_cm⁻¹": 361, "symmetry_number": 24, "searched": {"relaxations by the learned potential": 264, "constitutions ranked by DFT": 7, "forms that DFT began to relax": 5}, "its_clusters_with_outer_waters": [{"hydrogen_bonds_given_to_the_outer_waters": 12, "hydrogen_bonds_taken_from_them": 6, "ωB97M-V_charge_on_them_e": 0.51, "B3LYP-D4_bonds_to_the_centre_Å": {"H₂O": [2.1, 2.103, 2.104, 2.112, 2.113, 2.114]}, "ωB97M-V_chemical_potential_less_that_with_no_outer_waters_kJ_per_mol": -19.2}, {"hydrogen_bonds_given_to_the_outer_waters": 12, "hydrogen_bonds_taken_from_them": 5, "ωB97M-V_charge_on_them_e": 0.55, "B3LYP-D4_bonds_to_the_centre_Å": {"H₂O": [2.098, 2.099, 2.101, 2.102, 2.119, 2.124]}, "ωB97M-V_chemical_potential_less_that_with_no_outer_waters_kJ_per_mol": -19.9}, {"hydrogen_bonds_given_to_the_outer_waters": 12, "hydrogen_bonds_taken_from_them": 5, "ωB97M-V_charge_on_them_e": 0.56, "B3LYP-D4_bonds_to_the_centre_Å": {"H₂O": [2.079, 2.094, 2.108, 2.108, 2.121, 2.14]}, "ωB97M-V_chemical_potential_less_that_with_no_outer_waters_kJ_per_mol": -19.3}]}, {"species": "C₁₀H₁₂N₂O₈⁴⁻", "spin": "singlet", "ωB97M-V_most_negative_donor's_charge_e": -0.8, "ωB97M-V_levels_eV": {"highest filled": -7.867, "lowest empty": 1.064}, "ωB97M-V_dipole_D": 9.21, "ωB97M-V_SMD_solvation_energy_kJ_per_mol": -2376.1, "B3LYP-D4_zero_point_energy_kJ_per_mol": 605.6, "symmetry_number": 1, "searched": {"relaxations by the learned potential": 352, "constitutions ranked by DFT": 1, "forms that DFT began to relax": 5}, "its_clusters_with_outer_waters": [{"hydrogen_bonds_given_to_the_outer_waters": 0, "hydrogen_bonds_taken_from_them": 13, "ωB97M-V_charge_on_them_e": -1.1, "ωB97M-V_chemical_potential_less_that_with_no_outer_waters_kJ_per_mol": -44.9}, {"hydrogen_bonds_given_to_the_outer_waters": 0, "hydrogen_bonds_taken_from_them": 13, "ωB97M-V_charge_on_them_e": -1.1, "ωB97M-V_chemical_potential_less_that_with_no_outer_waters_kJ_per_mol": -43.7}, {"hydrogen_bonds_given_to_the_outer_waters": 0, "hydrogen_bonds_taken_from_them": 13, "ωB97M-V_charge_on_them_e": -1.13, "ωB97M-V_chemical_potential_less_that_with_no_outer_waters_kJ_per_mol": -47.0}]}, {"species": "[Ni(C₁₀H₁₂N₂O₈)(H₂O)]²⁻", "spin": "triplet", "spins_tried": ["triplet", "singlet"], "ωB97M-V_⟨S²⟩": 2.004, "coordination_number": 6, "shape": "octahedral", "opposite_each_other": ["H₂O and amine N of C₁₀H₁₂N₂O₈", "amine N of C₁₀H₁₂N₂O₈ and carboxyl O of C₁₀H₁₂N₂O₈", "carboxyl O of C₁₀H₁₂N₂O₈ and carboxyl O of C₁₀H₁₂N₂O₈"], "bonds_to_the_centre": [{"donor": "carboxyl O of C₁₀H₁₂N₂O₈", "B3LYP-D4_lengths_Å": [2.051, 2.062, 2.097], "ωB97M-V_bond_orders": [0.18, 0.18, 0.17]}, {"donor": "amine N of C₁₀H₁₂N₂O₈", "B3LYP-D4_lengths_Å": [2.102, 2.199], "ωB97M-V_bond_orders": [0.19, 0.17]}, {"donor": "H₂O", "B3LYP-D4_lengths_Å": [2.087], "ωB97M-V_bond_orders": [0.17]}], "ωB97M-V_charges_e": {"Ni": 1.32, "C₁₀H₁₂N₂O₈": -3.3, "H₂O": -0.02}, "ωB97M-V_spin_on_the_centre": 1.72, "most_positive_proton": {"on": "O", "ωB97M-V_charge_e": 0.413, "B3LYP-D4_bond_length_Å": 0.969}, "ωB97M-V_levels_eV": {"highest filled": -8.805, "lowest empty": 0.944}, "ωB97M-V_dipole_D": 15.02, "ωB97M-V_SMD_solvation_energy_kJ_per_mol": -755.6, "B3LYP-D4_zero_point_energy_kJ_per_mol": 690.5, "symmetry_number": 0.5, "searched": {"relaxations by the learned potential": 3888, "constitutions ranked by DFT": 242, "forms that DFT began to relax": 43}, "other_forms": [{"form": "[Ni(C₁₀H₁₂N₂O₈)]²⁻", "spin": "triplet", "shape": "octahedral", "donors": {"carboxyl O of C₁₀H₁₂N₂O₈": 4, "amine N of C₁₀H₁₂N₂O₈": 2}, "free_energy_above_it_with_no_outer_waters_kJ_per_mol": {"ωB97M-V": -16.5, "PBE0-D3(BJ)": -12.9, "r²SCAN-D4": -12.7, "LC-ωPBE-D3(BJ)": -20.0}}], "B3LYP-D4_harmonic_wavenumbers_cm⁻¹": "29 42 45 58 73 99 108 128 147 149 172 177 188 218 221 238 248 273 287 290 307 324 356 361 370 392 434 445 463 471 507 519 551 564 589 608 617 630 668 719 725 737 743 846 880 928 931 933 941 973 982 984 991 996 1014 1040 1080 1110 1135 1140 1196 1241 1274 1285 1290 1309 1332 1335 1348 1351 1360 1385 1404 1407 1410 1413 1423 1438 1444 1450 1453 1470 1476 1569 1604 1607 1619 1631 2944 3030 3033 3041 3050 3053 3060 3102 3112 3115 3120 3127 3132 3806", "B3LYP-D4_atoms_Å": "Ni 0.000 0.000 0.000; O 1.208 -1.431 0.837; C 1.563 -2.363 0.045; O 2.348 -3.287 0.345; C 0.951 -2.380 -1.360; N 0.238 -1.143 -1.747; C -1.130 -1.414 -2.211; C -2.084 -1.654 -1.031; O -1.741 -1.165 0.096; O -3.149 -2.271 -1.246; C 1.031 -0.277 -2.642; C 2.167 0.373 -1.869; N 1.709 1.190 -0.706; C 2.893 1.385 0.161; C 2.772 2.252 1.424; O 3.862 2.684 1.872; O 1.646 2.464 1.965; C 1.151 2.482 -1.159; C -0.352 2.464 -1.441; O -1.036 1.507 -0.952; O -0.833 3.414 -2.094; H 1.741 -2.620 -2.089; H 0.248 -3.226 -1.372; H -1.171 -2.268 -2.907; H -1.507 -0.530 -2.744; H 1.456 -0.855 -3.480; H 0.362 0.478 -3.073; H 2.838 -0.406 -1.483; H 2.765 0.999 -2.552; H 3.224 0.394 0.504; H 3.720 1.809 -0.435; H 1.684 2.857 -2.048; H 1.281 3.229 -0.364; O -0.355 0.866 1.866; H 0.405 1.528 1.928; H -1.163 1.401 1.832", "forms_compared_with_outer_waters": {"about": "Each is from its own search, and as DFT left it. Their free energies are by ωB97M-V and the learned potential's vibrations, and are unsure by about 10 kJ/mol. ", "forms": [{"form": "[Ni(C₁₀H₁₂N₂O₈)(H₂O)]²⁻", "spin": "triplet", "shape": "octahedral", "donors": {"carboxyl O of C₁₀H₁₂N₂O₈": 3, "amine N of C₁₀H₁₂N₂O₈": 2, "H₂O": 1}, "free_energy_kJ_per_mol": 0}, {"form": "[Ni(C₁₀H₁₂N₂O₈)]²⁻", "spin": "triplet", "shape": "octahedral", "donors": {"carboxyl O of C₁₀H₁₂N₂O₈": 4, "amine N of C₁₀H₁₂N₂O₈": 2}, "free_energy_kJ_per_mol": 4}]}, "its_clusters_with_outer_waters": [{"hydrogen_bonds_given_to_the_outer_waters": 1, "hydrogen_bonds_taken_from_them": 10, "ωB97M-V_charge_on_them_e": -0.61, "B3LYP-D4_bonds_to_the_centre_Å": {"carboxyl O of C₁₀H₁₂N₂O₈": [2.065, 2.067, 2.081], "amine N of C₁₀H₁₂N₂O₈": [2.107, 2.177], "H₂O": [2.062]}, "ωB97M-V_chemical_potential_less_that_with_no_outer_waters_kJ_per_mol": -39.2}], "the_first_cluster's_B3LYP-D4_atoms_Å": "Ni 0.000 0.000 0.000; O 1.368 -1.365 0.728; C 1.553 -2.383 -0.007; O 2.314 -3.337 0.287; C 0.791 -2.478 -1.325; N -0.005 -1.283 -1.671; C -1.424 -1.609 -1.879; C -2.160 -1.765 -0.544; O -1.628 -1.207 0.473; O -3.250 -2.374 -0.523; C 0.608 -0.466 -2.740; C 1.824 0.273 -2.203; N 1.520 1.162 -1.040; C 2.807 1.430 -0.359; C 2.846 2.306 0.900; O 4.004 2.552 1.322; O 1.787 2.717 1.459; C 0.868 2.411 -1.486; C -0.653 2.337 -1.551; O -1.223 1.371 -0.947; O -1.258 3.251 -2.153; H 1.512 -2.715 -2.123; H 0.131 -3.354 -1.237; H -1.560 -2.516 -2.490; H -1.910 -0.776 -2.405; H 0.923 -1.096 -3.590; H -0.149 0.233 -3.116; H 2.577 -0.455 -1.873; H 2.283 0.864 -3.014; H 3.235 0.463 -0.062; H 3.517 1.884 -1.074; H 1.258 2.739 -2.463; H 1.085 3.208 -0.763; O -0.161 1.040 1.773; H 0.496 1.783 1.670; H -1.063 1.433 1.942; O -4.954 -0.680 0.936; H -4.420 -1.381 0.500; H -4.625 0.149 0.519; O -3.785 1.601 -0.145; H -2.872 1.433 -0.490; H -4.088 2.353 -0.699; O -3.775 -0.332 3.438; H -4.244 -0.512 2.587; H -3.006 -0.949 3.422; O -3.933 3.742 -1.917; H -4.351 3.542 -2.768; H -2.970 3.541 -2.048; O -2.614 1.950 2.351; H -3.005 1.180 2.833; H -3.098 1.953 1.494; O 2.884 -1.149 2.982; H 3.140 -2.090 3.109; H 2.370 -1.181 2.136; O 2.768 -5.480 -1.365; H 3.575 -5.263 -1.854; H 2.598 -4.686 -0.802; O 3.350 -3.883 2.753; H 4.279 -4.128 2.622; H 3.001 -3.706 1.843; O 5.234 0.186 2.243; H 4.422 -0.297 2.521; H 4.890 1.031 1.885; O 0.511 -0.217 4.083; H 0.253 0.247 3.249; H 1.372 -0.633 3.849; O -1.541 -1.987 3.127; H -0.802 -1.465 3.507; H -1.549 -1.757 2.169; O 1.853 2.456 4.279; H 1.880 2.612 3.310; H 1.423 1.584 4.365"}], "run_times": ["a search by a learned potential (OrbMol-v2, with a cheap continuum), with single points by B3LYP-D4 in C-PCM water in PySCF, 2 runs (3 to 19 atoms): 18 to 114 s each on 8 vCPUs (AMD EPYC, Intel Xeon).", "relaxation of the likeliest forms by B3LYP-D4 in C-PCM water, in PySCF (19 atoms): 481 s on 8 vCPUs (AMD EPYC).", "a search by a learned potential (OrbMol-v2, with a cheap continuum), with single points and forces by B3LYP-D4 in C-PCM water in PySCF (19 atoms): 189 s on 8 vCPUs (AMD EPYC).", "relaxation of the likeliest forms by B3LYP-D4 in C-PCM water, in PySCF (3 atoms): 17 s on 4 vCPUs (AMD EPYC).", "vibrations by B3LYP-D4 in C-PCM water, in PySCF (3 atoms): 5 s on 4 vCPUs (AMD EPYC).", "def2-TZVPD single points in PySCF, in four functionals in SMD water, and in ωB97M-V also in C-PCM and a vacuum, 5 runs (3 to 19 atoms): 11 to 470 s each on 4 vCPUs (AMD EPYC).", "vibrations by B3LYP-D4 in C-PCM water, in PySCF (19 atoms): 258 s on 16 vCPUs (AMD EPYC).", "a search of outer waters by a learned potential (OrbMol-v2, with a cheap continuum), 8 runs (55 to 72 atoms): 633 to 2,407 s each on 32 vCPUs (AMD EPYC, Intel Xeon).", "relaxation with outer waters by B3LYP-D4 in C-PCM water, in PySCF, 3 runs (55 atoms): 886 to 1,260 s each on 16 vCPUs (AMD EPYC, Intel Xeon).", "def2-TZVPD single points in PySCF, in three functionals in SMD water, 3 runs (55 atoms): 1,381 to 1,486 s each on 16 vCPUs (AMD EPYC, Intel Xeon).", "vibrations with outer waters by B3LYP-D4 in C-PCM water, in PySCF, 33 runs (55 to 72 atoms): 1,627 to 4,949 s each on 32 vCPUs (AMD EPYC, Intel Xeon).", "a search by a learned potential (OrbMol-v2, with a cheap continuum), with single points by B3LYP-D4 in C-PCM water in PySCF, 3 runs (32 to 45 atoms): 749 to 1,729 s each on 16 vCPUs (AMD EPYC, Intel Xeon).", "relaxation of the likeliest forms by B3LYP-D4 in C-PCM water, in PySCF, 6 runs (32 to 39 atoms): 356 to 3,748 s each on 16 vCPUs (AMD EPYC, Intel Xeon).", "def2-TZVPD single points in PySCF, in four functionals in SMD water, and in ωB97M-V also in C-PCM and a vacuum, 4 runs (32 atoms): 1,135 to 1,642 s each on 8 vCPUs (AMD EPYC).", "vibrations by B3LYP-D4 in C-PCM water, in PySCF, 5 runs (32 to 36 atoms): 958 to 1,852 s each on 32 vCPUs (AMD EPYC, Intel Xeon).", "relaxation with outer waters by B3LYP-D4 in C-PCM water, in PySCF, 7 runs (68 to 72 atoms): 1,056 to 5,306 s each on 32 vCPUs (AMD EPYC, Intel Xeon).", "def2-TZVPD single points in PySCF, in three functionals in SMD water, 5 runs (68 to 72 atoms): 1,332 to 2,389 s each on 60 vCPUs (Intel Xeon).", "relaxation of the likeliest forms by B3LYP-D4 in C-PCM water, in PySCF, 5 runs (39 atoms): 404 to 2,911 s each on 32 vCPUs (AMD EPYC, Intel Xeon).", "a search by a learned potential (OrbMol-v2, with a cheap continuum), with single points and forces by B3LYP-D4 in C-PCM water in PySCF, 4 runs (42 to 45 atoms): 3,696 to 4,377 s each on 16 vCPUs (AMD EPYC).", "a search by a learned potential (OrbMol-v2, with a cheap continuum and a closed-shell stand-in for the centre), with single points by B3LYP-D4 in C-PCM water in PySCF, 2 runs (45 atoms): 2,098 to 2,464 s each on 16 vCPUs (AMD EPYC).", "a search by a learned potential (OrbMol-v2, with a cheap continuum and a closed-shell stand-in for the centre), with single points and forces by B3LYP-D4 in C-PCM water in PySCF, 4 runs (42 to 45 atoms): 3,030 to 4,849 s each on 16 vCPUs (AMD EPYC, Intel Xeon).", "def2-TZVPD single points in PySCF, in four functionals in SMD water, and in ωB97M-V also in C-PCM and a vacuum, 12 runs (33 to 39 atoms): 1,063 to 3,432 s each on 16 vCPUs (AMD EPYC, Intel Xeon).", "a search for forms with more bound waters by a learned potential (OrbMol-v2, with a cheap continuum), with single points by B3LYP-D4 in C-PCM water in PySCF (36 atoms): 290 s on 16 vCPUs (Intel Xeon).", "a search of outer waters by a learned potential (OrbMol-v2, with a cheap continuum), with a closed-shell stand-in for the centre, 2 runs (69 to 72 atoms): 2,753 to 2,785 s each on 32 vCPUs (AMD EPYC)."]}